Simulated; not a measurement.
{"formula": "ScNiPt2", "space_group": "P4/mmm", "property": "Bader charges", "method": {"name": "r²SCAN, with Bader's analysis of the density", "program": "our DFT code", "known_error": "In our tests on over 100 crystals, our DFT code's and VASP's mean charges of an element differed by 0.01 e in the median, and by about 0.3 e at most, in perchlorates, where our DFT code's match a calculation with all the electrons."}, "notes": ["A Bader charge is not an oxidation state: in a salt it's usually smaller, and in an alloy it also counts how the atoms share the space.", "Our own script averages the atoms' charges, and gives any maximum of the density on a bond between two like atoms of a non-metal or metalloid to those atoms.", "Electrons between the atoms, as in an electride, count as an atom's unless the density has a maximum there.", "The values leave out spin–orbit coupling.", "The remaining notes are on the crystal's structure and ground state.", "r²SCAN can give a metal moments that are too large, or that the real one lacks, and can choose the wrong order."], "values": {"mean_charges_e": {"Sc": 1.67, "Ni": 0.06, "Pt": -0.86}, "mean_basin_volumes_Å3": {"Sc": 9.1, "Ni": 11.9, "Pt": 19.0}}, "structure": {"cell": {"a": 3.937, "c": 3.805}, "sites": [["Sc", "1a", 0, 0, 0], ["Ni", "1c", 0.5, 0.5, 0], ["Pt", "2e", 0, 0.5, 0.5]], "relaxed_in": "r²SCAN", "starting_structure": "a calculated one from the Alexandria database"}, "ground_state": {"method": "r²SCAN", "program": "our DFT code", "energy_above_hull_meV_per_atom": 0, "magnetic_order": "ferromagnetic"}, "run_times": {"this_property": ["Our DFT code, r²SCAN single point with Bader charges (4 atoms, 3,456 k-points, spin-polarised): 70 s on 4 vCPUs (AMD EPYC)."]}}